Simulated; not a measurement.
{"formula": "CaCrP2O7", "space_group": "P-1", "property": "shifts of the vibrations at Γ with pressure", "method": {"name": "harmonic modes at Γ, from force constants by displacements in r²SCAN+U, in cells with 2% less and more volume, with the shape and atoms relaxed, in the same magnetic order", "program": "The DFT code, with our own scripts for the modes and their slopes", "known_error": "We haven't tested a magnet's slopes against measurement, but in 14 insulators without moments, half of 62 measured slopes, all under 10 cm⁻¹ per GPa, were met within 0.4."}, "notes": ["A Grüneisen parameter is −d ln ν/d ln V, and a slope is that times the frequency over the bulk modulus, both at zero pressure and 0 K.", "In our tests, two codes' Grüneisen parameters differed by up to 0.15 for lines above 170 cm⁻¹, and mostly by up to 0.4 for those from 90 to 150, and none under 90 was compared. For a line near 90 cm⁻¹ that pressure softens fast, they were −5.9 and −4.4.", "Polar modes are taken at their transverse frequencies.", "The cell's angles change too, so the axes' changes needn't add up to the volume's.", "The remaining notes are on the crystal's structure and ground state.", "In our tests on oxides, the gap in r²SCAN with a U missed measured ones by 0.5 eV on average, and was about as often too wide as too narrow.", "r²SCAN+U can choose the wrong magnetic order, or give one to a crystal that really has none."], "caution": "Some of these results are doubtful; see the notes after them.", "values": {"highest_mode_slope_cm-1_per_GPa": 5.8, "highest_mode_gruneisen_parameter": 0.29, "least_gruneisen_parameter_of_modes_from_50_cm-1": null, "modes": [{"frequency_cm-1": 72, "symmetry": "Ag", "allowed_in": "Raman", "gruneisen_parameter": null, "slope_cm-1_per_GPa": null, "kinetic_energy_and_motion": "O 64%, Cr 20%"}, {"frequency_cm-1": 104, "symmetry": "Ag", "allowed_in": "Raman", "gruneisen_parameter": 1.0, "slope_cm-1_per_GPa": 1.8, "kinetic_energy_and_motion": "O 52%, Cr 28%"}, {"frequency_cm-1": 111, "symmetry": "Au", "allowed_in": "infrared", "gruneisen_parameter": null, "slope_cm-1_per_GPa": null, "kinetic_energy_and_motion": "O 48%, Ca 33%"}, {"frequency_cm-1": 112, "symmetry": "Ag", "allowed_in": "Raman", "gruneisen_parameter": 3.6, "slope_cm-1_per_GPa": 6.7, "kinetic_energy_and_motion": "Ca 39%, O 27%, Cr 22%"}, {"frequency_cm-1": 115, "symmetry": "Au", "allowed_in": "infrared", "gruneisen_parameter": 0.2, "slope_cm-1_per_GPa": 0.4, "kinetic_energy_and_motion": "O 40%, Ca 36%"}, {"frequency_cm-1": 133, "symmetry": "Ag", "allowed_in": "Raman", "gruneisen_parameter": 1.6, "slope_cm-1_per_GPa": 3.5, "kinetic_energy_and_motion": "O 52%, Ca 23%, P 22%"}, {"frequency_cm-1": 137, "symmetry": "Ag", "allowed_in": "Raman", "gruneisen_parameter": -0.1, "slope_cm-1_per_GPa": -0.3, "kinetic_energy_and_motion": "O 39%, Ca 31%, Cr 17%"}, {"frequency_cm-1": 150, "symmetry": "Ag", "allowed_in": "Raman", "gruneisen_parameter": 0.9, "slope_cm-1_per_GPa": 2.3, "kinetic_energy_and_motion": "O 51%, P 22%, Ca 22%"}, {"frequency_cm-1": 154, "symmetry": "Au", "allowed_in": "infrared", "gruneisen_parameter": 2.8, "slope_cm-1_per_GPa": 7.1, "kinetic_energy_and_motion": "O 45%, Ca 40%"}, {"frequency_cm-1": 170, "symmetry": "Au", "allowed_in": "infrared", "gruneisen_parameter": -0.02, "slope_cm-1_per_GPa": 0.0, "kinetic_energy_and_motion": "Cr 62%, O 26%"}, {"frequency_cm-1": 180, "symmetry": "Ag", "allowed_in": "Raman", "gruneisen_parameter": 0.86, "slope_cm-1_per_GPa": 2.6, "kinetic_energy_and_motion": "Cr 57%, O 23%, Ca 15%"}, {"frequency_cm-1": 186, "symmetry": "Ag", "allowed_in": "Raman", "gruneisen_parameter": 2.2, "slope_cm-1_per_GPa": 6.8, "kinetic_energy_and_motion": "O 72%, P 20%"}, {"frequency_cm-1": 196, "symmetry": "Ag", "allowed_in": "Raman", "gruneisen_parameter": 0.87, "slope_cm-1_per_GPa": 2.8, "kinetic_energy_and_motion": "O 58%, Ca 17%"}, {"frequency_cm-1": 198, "symmetry": "Au", "allowed_in": "infrared", "gruneisen_parameter": 1.45, "slope_cm-1_per_GPa": 4.8, "kinetic_energy_and_motion": "O 70%"}, {"frequency_cm-1": 202, "symmetry": "Au", "allowed_in": "infrared", "gruneisen_parameter": 1.56, "slope_cm-1_per_GPa": 5.3, "kinetic_energy_and_motion": "O 57%, Ca 32%"}, {"frequency_cm-1": 219, "symmetry": "Au", "allowed_in": "infrared", "gruneisen_parameter": 0.41, "slope_cm-1_per_GPa": 1.5, "kinetic_energy_and_motion": "O 88%; turns P₂O₇ groups"}, {"frequency_cm-1": 219, "symmetry": "Ag", "allowed_in": "Raman", "gruneisen_parameter": 2.08, "slope_cm-1_per_GPa": 7.6, "kinetic_energy_and_motion": "Ca 47%, O 41%"}, {"frequency_cm-1": 228, "symmetry": "Au", "allowed_in": "infrared", "gruneisen_parameter": 2.18, "slope_cm-1_per_GPa": 8.3, "kinetic_energy_and_motion": "O 70%, Ca 22%; bends P₂O₇ groups"}, {"frequency_cm-1": 240, "symmetry": "Ag", "allowed_in": "Raman", "gruneisen_parameter": 1.05, "slope_cm-1_per_GPa": 4.2, "kinetic_energy_and_motion": "O 82%"}, {"frequency_cm-1": 245, "symmetry": "Au", "allowed_in": "infrared", "gruneisen_parameter": 1.31, "slope_cm-1_per_GPa": 5.4, "kinetic_energy_and_motion": "O 66%, Ca 22%"}, {"frequency_cm-1": 246, "symmetry": "Ag", "allowed_in": "Raman", "gruneisen_parameter": 0.4, "slope_cm-1_per_GPa": 1.7, "kinetic_energy_and_motion": "O 48%, Ca 35%"}, {"frequency_cm-1": 284, "symmetry": "Ag", "allowed_in": "Raman", "gruneisen_parameter": 1.06, "slope_cm-1_per_GPa": 5.0, "kinetic_energy_and_motion": "O 48%, Cr 31%, Ca 17%"}, {"frequency_cm-1": 299, "symmetry": "Au", "allowed_in": "infrared", "gruneisen_parameter": -0.05, "slope_cm-1_per_GPa": -0.3, "kinetic_energy_and_motion": "O 37%, Ca 37%"}, {"frequency_cm-1": 309, "symmetry": "Ag", "allowed_in": "Raman", "gruneisen_parameter": 0.21, "slope_cm-1_per_GPa": 1.1, "kinetic_energy_and_motion": "O 65%, Cr 18%"}, {"frequency_cm-1": 321, "symmetry": "Au", "allowed_in": "infrared", "gruneisen_parameter": 0.45, "slope_cm-1_per_GPa": 2.4, "kinetic_energy_and_motion": "O 69%, Cr 21%; bends P₂O₇ groups"}, {"frequency_cm-1": 323, "symmetry": "Au", "allowed_in": "infrared", "gruneisen_parameter": -0.22, "slope_cm-1_per_GPa": -1.2, "kinetic_energy_and_motion": "O 51%, Cr 32%"}, {"frequency_cm-1": 329, "symmetry": "Ag", "allowed_in": "Raman", "gruneisen_parameter": 0.29, "slope_cm-1_per_GPa": 1.6, "kinetic_energy_and_motion": "O 56%, Cr 18%"}, {"frequency_cm-1": 345, "symmetry": "Au", "allowed_in": "infrared", "gruneisen_parameter": 0.78, "slope_cm-1_per_GPa": 4.5, "kinetic_energy_and_motion": "O 80%; bends P₂O₇ groups"}, {"frequency_cm-1": 360, "symmetry": "Ag", "allowed_in": "Raman", "gruneisen_parameter": 0.78, "slope_cm-1_per_GPa": 4.7, "kinetic_energy_and_motion": "O 86%; bends P₂O₇ groups"}, {"frequency_cm-1": 366, "symmetry": "Ag", "allowed_in": "Raman", "gruneisen_parameter": 0.66, "slope_cm-1_per_GPa": 4.0, "kinetic_energy_and_motion": "O 77%; bends P₂O₇ groups"}, {"frequency_cm-1": 377, "symmetry": "Au", "allowed_in": "infrared", "gruneisen_parameter": 0.82, "slope_cm-1_per_GPa": 5.2, "kinetic_energy_and_motion": "O 66%, Cr 25%; bends P₂O₇ groups"}, {"frequency_cm-1": 392, "symmetry": "Ag", "allowed_in": "Raman", "gruneisen_parameter": 0.55, "slope_cm-1_per_GPa": 3.6, "kinetic_energy_and_motion": "O 82%; bends P₂O₇ groups"}, {"frequency_cm-1": 407, "symmetry": "Au", "allowed_in": "infrared", "gruneisen_parameter": 0.56, "slope_cm-1_per_GPa": 3.8, "kinetic_energy_and_motion": "O 84%; bends P₂O₇ groups"}, {"frequency_cm-1": 439, "symmetry": "Ag", "allowed_in": "Raman", "gruneisen_parameter": 0.61, "slope_cm-1_per_GPa": 4.5, "kinetic_energy_and_motion": "O 87%; bends P₂O₇ groups"}, {"frequency_cm-1": 447, "symmetry": "Au", "allowed_in": "infrared", "gruneisen_parameter": 0.85, "slope_cm-1_per_GPa": 6.3, "kinetic_energy_and_motion": "O 91%; bends P₂O₇ groups"}, {"frequency_cm-1": 464, "symmetry": "Ag", "allowed_in": "Raman", "gruneisen_parameter": 0.22, "slope_cm-1_per_GPa": 1.7, "kinetic_energy_and_motion": "O 91%; bends P₂O₇ groups"}, {"frequency_cm-1": 477, "symmetry": "Au", "allowed_in": "infrared", "gruneisen_parameter": 0.08, "slope_cm-1_per_GPa": 0.7, "kinetic_energy_and_motion": "O 88%; bends P₂O₇ groups"}, {"frequency_cm-1": 522, "symmetry": "Au", "allowed_in": "infrared", "gruneisen_parameter": 0.16, "slope_cm-1_per_GPa": 1.4, "kinetic_energy_and_motion": "O 74%, P 24%; bends P₂O₇ groups"}, {"frequency_cm-1": 532, "symmetry": "Ag", "allowed_in": "Raman", "gruneisen_parameter": -0.13, "slope_cm-1_per_GPa": -1.1, "kinetic_energy_and_motion": "O 77%, P 20%; bends P₂O₇ groups"}, {"frequency_cm-1": 533, "symmetry": "Au", "allowed_in": "infrared", "gruneisen_parameter": 0.36, "slope_cm-1_per_GPa": 3.2, "kinetic_energy_and_motion": "O 69%, P 30%; bends P₂O₇ groups"}, {"frequency_cm-1": 540, "symmetry": "Au", "allowed_in": "infrared", "gruneisen_parameter": 0.14, "slope_cm-1_per_GPa": 1.3, "kinetic_energy_and_motion": "O 70%, P 26%; bends P₂O₇ groups"}, {"frequency_cm-1": 548, "symmetry": "Ag", "allowed_in": "Raman", "gruneisen_parameter": 0.29, "slope_cm-1_per_GPa": 2.6, "kinetic_energy_and_motion": "O 76%, P 21%; bends P₂O₇ groups"}, {"frequency_cm-1": 564, "symmetry": "Ag", "allowed_in": "Raman", "gruneisen_parameter": 0.22, "slope_cm-1_per_GPa": 2.1, "kinetic_energy_and_motion": "O 64%, P 34%; bends P₂O₇ groups"}, {"frequency_cm-1": 568, "symmetry": "Au", "allowed_in": "infrared", "gruneisen_parameter": 0.06, "slope_cm-1_per_GPa": 0.6, "kinetic_energy_and_motion": "O 73%, P 24%; bends P₂O₇ groups"}, {"frequency_cm-1": 580, "symmetry": "Ag", "allowed_in": "Raman", "gruneisen_parameter": 0.22, "slope_cm-1_per_GPa": 2.1, "kinetic_energy_and_motion": "O 75%, P 23%; bends P₂O₇ groups"}, {"frequency_cm-1": 607, "symmetry": "Au", "allowed_in": "infrared", "gruneisen_parameter": 0.22, "slope_cm-1_per_GPa": 2.2, "kinetic_energy_and_motion": "O 75%, P 24%; bends P₂O₇ groups"}, {"frequency_cm-1": 612, "symmetry": "Ag", "allowed_in": "Raman", "gruneisen_parameter": 0.23, "slope_cm-1_per_GPa": 2.3, "kinetic_energy_and_motion": "O 70%, P 26%; bends P₂O₇ groups"}, {"frequency_cm-1": 731, "symmetry": "Au", "allowed_in": "infrared", "gruneisen_parameter": 0.37, "slope_cm-1_per_GPa": 4.5, "kinetic_energy_and_motion": "P 52%, O 47%; stretches P–O symmetrically"}, {"frequency_cm-1": 737, "symmetry": "Ag", "allowed_in": "Raman", "gruneisen_parameter": 0.43, "slope_cm-1_per_GPa": 5.3, "kinetic_energy_and_motion": "P 50%, O 49%; stretches P–O symmetrically"}, {"frequency_cm-1": 937, "symmetry": "Au", "allowed_in": "infrared", "gruneisen_parameter": 0.31, "slope_cm-1_per_GPa": 4.8, "kinetic_energy_and_motion": "O 83%, P 17%; stretches P–O"}, {"frequency_cm-1": 942, "symmetry": "Ag", "allowed_in": "Raman", "gruneisen_parameter": 0.27, "slope_cm-1_per_GPa": 4.2, "kinetic_energy_and_motion": "O 82%, P 18%; stretches P–O"}, {"frequency_cm-1": 1023, "symmetry": "Au", "allowed_in": "infrared", "gruneisen_parameter": 0.17, "slope_cm-1_per_GPa": 2.9, "kinetic_energy_and_motion": "O 98%; stretches P–O"}, {"frequency_cm-1": 1026, "symmetry": "Ag", "allowed_in": "Raman", "gruneisen_parameter": 0.19, "slope_cm-1_per_GPa": 3.2, "kinetic_energy_and_motion": "O 95%; stretches P–O antisymmetrically"}, {"frequency_cm-1": 1041, "symmetry": "Au", "allowed_in": "infrared", "gruneisen_parameter": 0.2, "slope_cm-1_per_GPa": 3.4, "kinetic_energy_and_motion": "O 75%, P 25%; stretches P–O"}, {"frequency_cm-1": 1046, "symmetry": "Ag", "allowed_in": "Raman", "gruneisen_parameter": 0.27, "slope_cm-1_per_GPa": 4.7, "kinetic_energy_and_motion": "O 77%, P 23%; stretches P–O"}, {"frequency_cm-1": 1064, "symmetry": "Au", "allowed_in": "infrared", "gruneisen_parameter": 0.19, "slope_cm-1_per_GPa": 3.3, "kinetic_energy_and_motion": "O 64%, P 36%; stretches P–O"}, {"frequency_cm-1": 1083, "symmetry": "Ag", "allowed_in": "Raman", "gruneisen_parameter": 0.21, "slope_cm-1_per_GPa": 3.8, "kinetic_energy_and_motion": "O 60%, P 40%; stretches P–O antisymmetrically"}, {"frequency_cm-1": 1089, "symmetry": "Ag", "allowed_in": "Raman", "gruneisen_parameter": 0.2, "slope_cm-1_per_GPa": 3.6, "kinetic_energy_and_motion": "O 62%, P 38%; stretches P–O antisymmetrically"}, {"frequency_cm-1": 1121, "symmetry": "Au", "allowed_in": "infrared", "gruneisen_parameter": 0.24, "slope_cm-1_per_GPa": 4.5, "kinetic_energy_and_motion": "O 56%, P 44%; stretches P–O antisymmetrically"}, {"frequency_cm-1": 1125, "symmetry": "Ag", "allowed_in": "Raman", "gruneisen_parameter": 0.19, "slope_cm-1_per_GPa": 3.5, "kinetic_energy_and_motion": "O 56%, P 43%; stretches P–O antisymmetrically"}, {"frequency_cm-1": 1131, "symmetry": "Au", "allowed_in": "infrared", "gruneisen_parameter": 0.07, "slope_cm-1_per_GPa": 1.4, "kinetic_energy_and_motion": "O 60%, P 40%; stretches P–O antisymmetrically"}, {"frequency_cm-1": 1155, "symmetry": "Au", "allowed_in": "infrared", "gruneisen_parameter": 0.3, "slope_cm-1_per_GPa": 5.8, "kinetic_energy_and_motion": "O 56%, P 44%; stretches P–O antisymmetrically"}, {"frequency_cm-1": 1173, "symmetry": "Ag", "allowed_in": "Raman", "gruneisen_parameter": 0.29, "slope_cm-1_per_GPa": 5.8, "kinetic_energy_and_motion": "O 57%, P 42%; stretches P–O antisymmetrically"}], "bulk_modulus_GPa": 60, "percent_change_of_axes_for_1_percent_of_volume": {"a": 0.01, "b": 0.24, "c": 0.71}}, "structure": {"cell": {"a": 6.239, "b": 6.467, "c": 7.058, "alpha": 82.7, "beta": 88.43, "gamma": 68.1}, "sites": [["Ca", "2i", 0.2152, 0.2637, 0.3829], ["Cr", "2i", 0.2309, 0.8855, 0.836], ["P", "2i", 0.2638, 0.7747, 0.3739], ["P", "2i", 0.3319, 0.3493, 0.8822], ["O", "2i", 0.103, 0.988, 0.2534], ["O", "2i", 0.1458, 0.6207, 0.4585], ["O", "2i", 0.1639, 0.5911, 0.8713], ["O", "2i", 0.2477, 0.1986, 0.7831], ["O", "2i", 0.3865, 0.8498, 0.5186], ["O", "2i", 0.4257, 0.2486, 0.0852], ["O", "2i", 0.4479, 0.6307, 0.2345]], "relaxed_in": "r²SCAN+U (U = 1 eV on Cr)", "starting_structure": "a measured one from the Crystallography Open Database"}, "ground_state": {"method": "r²SCAN+U", "program": "dft", "energy_above_hull_meV_per_atom": 15, "magnetic_order": "antiferromagnetic"}, "notes_on_the_results": {"notes": ["The lines at 72 and 111 cm⁻¹ move too unevenly on the two sides to have a single slope. Squeezing and stretching give Grüneisen parameters of 4.92 and −1.73 at 72 cm⁻¹; 2.49 and 0.61 at 111 cm⁻¹. Any other figure for such a line is the mean of the two sides', and counts as no value.", "A separate calculation of its harmonic spectrum, by frozen waves, found no imaginary mode at its own wavevectors."]}, "run_times": {"this_property": ["r²SCAN+U relaxation in a fixed cell, 11 runs (44 atoms, 96 k-points, spin-polarised): from 2.2 min (4 steps) to 4.9 min (8 steps) on 16 vCPUs (AMD EPYC), summing to 40 min.", "r²SCAN+U finite-difference Γ-point phonons with their ground state, 3 runs (44 atoms, 32 k-points, spin-polarised): 21 to 52 min each on 16 vCPUs (AMD EPYC), summing to 1.9 h.", "Together these used 41 vCPU-hours."]}}